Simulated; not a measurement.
{"formula": "Sr2ScWO6", "space_group": "P2_1/c", "property": "altermagnetism and spin splitting", "method": {"name": "r²SCAN+U (U = 3 eV on W)", "program": "dft", "known_error": "Its classing of a given order agreed with a second analysis for all 137 antiferromagnets in our tests, so it is as sure as the calculated order and structure."}, "notes": ["The values leave out spin–orbit coupling.", "The remaining notes are on the crystal's structure and ground state.", "The gap in r²SCAN+U may be too narrow, but a U on Mo or W can also open a gap in a crystal that is really a metal.", "The magnetic orders were compared without spin–orbit coupling, which is strong on W, and can change which is lowest.", "r²SCAN+U can choose the wrong magnetic order, or give one to a crystal that really has none.", "A U can give moments to a compound with one d electron that really has none, as it does the metal SrVO₃, and VO₂, whose ions really pair."], "caution": "The crystal's structure or ground state is in some doubt; see the notes after the results.", "structure": {"cell": {"a": 5.67, "b": 5.654, "c": 9.85, "beta": 124.75}, "sites": [["Sr", "4e", 0.2462, 0.0214, 0.7479], ["Sc", "2a", 0, 0, 0], ["W", "2d", 0.5, 0, 0.5], ["O", "4e", 0.1945, 0.2144, 0.4722], ["O", "4e", 0.268, 0.7323, 0.4734], ["O", "4e", 0.3064, 0.0082, 0.2546]], "relaxed_in": "r²SCAN+U (U = 3 eV on W)", "starting_structure": "a calculated one from the Alexandria database"}, "values": {"is_altermagnet": false, "largest_spin_moment_within_a_sphere_μB": 0.42, "best_other_order_less_best_altermagnet_meV_per_magnetic_atom": -8.9}, "ground_state": {"method": "r²SCAN+U", "program": "dft", "energy_above_hull_meV_per_atom": 0, "magnetic_order": "antiferromagnetic"}, "notes_on_the_results": {"notes": ["In the calculated order, spins are parallel out to 5.65 Å, and opposed in all of the W–W pairs at 5.68 Å and in none at 5.71 Å. The real crystal's pattern can be another.", "It isn't an altermagnet, since a translation takes one spin's atoms to the other's, which makes the two spins' bands the same at every k-point. Of the orders that were searched, the best altermagnet lies 8.9 meV per W higher. That compares the best order of each sort on the structure and k-points of the search's rougher runs, and so leaves out what each gains by relaxing.", "The remaining notes are on the crystal's structure and ground state.", "The crystal's relaxation began in space group P-1 with 20 atoms in the primitive cell, and ended within 0.03 Å of the higher symmetry of space group P2_1/c.", "The lowest calculated mixture of competing phases rests on the fitted energy of W, with which that metal's compounds are usually off by 0.1 eV for each of its atoms, and seldom by over 0.3. Alloys and other metal-rich compounds of W are left out in r²SCAN+U, and one of them might lower the mixture.", "Relaxing the crystal in its magnetic order failed or led to another order, so its structure is not its own minimum."]}}